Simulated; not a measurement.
{"formula": "Sb2Te3", "space_group": "R-3m", "property": "a dopant's or impurity's charge states, levels and formation energy", "of": {"defect": "interstitial O"}, "series": ["Guests between the atoms in Sb2Te3 (R-3m)", "O between the atoms in different crystals"], "results": {"r²SCAN+rVV10": {"method": {"name": "r²SCAN+rVV10 supercell at one k-point, searched from several starting structures in PBEsol, corrected for its size, and set against HSE06's band edges, with the energies of the states that are stable or nearly so from a larger supercell of 95 atoms at four k-points", "program": "VASP 6.6.1 for the supercells and the alignment of the band edges, and our DFT code for the host's permittivities, gap in HSE06 and competing phases, with our own scripts for the search, the relaxations and the size correction", "known_error": "As it's run here, against 10 measured levels of interstitials (all in Si or Ge), this method was 0.08 eV off on average, or 7% of the gap (18% at worst), where guessing mid-gap is 27% off. Any that it didn't find in the gap (2) count as at its edge. That passed our mark. For impurities of all sorts it missed our pass mark in Ge, since it lacked over a fifth of the levels and it often mistook the change from one guest to another: 29 levels were 24% of the gap off on average, and mostly too high. The tests of the method as it's run here weren't blind: the calculation, and our rules for which values count, were refined after results on those cases had been seen, though nothing was fitted to them. Formation energies were checked only for 8 interstitial 3d metals in Si, and were 0.43 eV (16%) from measured ones on average, and mostly too low.", "formation_energies": "They are VASP's, all raised by 0.15 eV, which is our DFT code's difference from it on single points at a charge of −2, each with its own elements. That is because VASP's PAW files here are lighter."}, "values": {"host_band_gap_in_HSE06_eV": 0.43, "stable_charges": [0, -2], "further_charges_may_be_stable": true, "transition_levels": [{"charges": "0/-2", "above_valence_band_eV": 0.04, "below_conduction_band_eV": 0.39}], "formation_energy_with_fermi_level_at_valence_band_top_eV": {"0": 1.5, "-2": 1.58}, "formation_energy_with_fermi_level_in_mid_gap_eV": 1.15, "growth_for_these_energies": {"favours_the_defect": "most", "chemical_potentials_from_elements_at_0_K_eV": {"O": -2.2}, "in_equilibrium_with": ["elemental Te", "solid Sb₂O₃ from the Materials Project"]}}, "bader_charges": {"method": "Bader's partition of r²SCAN+rVV10's density in our DFT code, on VASP's structures and spins, in units of e. They are usually much smaller than formal charges.", "by_the_cell's_charge": {"0": {"guest": -1.21, "nearest_neighbours": [{"element": "Sb", "count": 1, "mean_charge": 0.99, "in_the_perfect_crystal": 0.59}, {"element": "Te", "count": 1, "mean_charge": 0.48, "in_the_perfect_crystal": -0.35}]}, "−2": {"guest": -1.28, "nearest_neighbours": [{"element": "Sb", "count": 3, "mean_charge": 0.86, "in_the_perfect_crystal": 0.59}]}}}, "second_code": {"method": "Our DFT code repeated the stable states in r²SCAN+rVV10 as single points on VASP's structures and spins, with its own PAW files and its own energies of the elements. It then searched each for a lower electronic state, with the spin free and the atoms held. The structures, the band edges, any change in a larger supercell and any hydrogen-like estimate are taken from the first calculation, so those aren't checked.", "levels_above_valence_band": {"(0/−2)": {"VASP_eV": 0.04, "dft_eV": 0.06, "difference_as_percent_of_the_gap": 3.5}}, "formation_energy_from_the_elements_in_mid_gap": {"dft_eV": -1.04, "difference_as_percent": 12.3}, "search_by_charge": {"0": "It found no state more than 0.05 eV lower.", "−2": "It found no state more than 0.05 eV lower."}}}, "HSE06": {"method": {"name": "HSE06 supercell at one k-point, with the atoms relaxed from where r²SCAN+rVV10 left them after a search in PBEsol, and corrected for its size, with r²SCAN+rVV10's changes of energy in a larger supercell of 95 atoms at four k-points", "program": "Our DFT code, after the semilocal runs in VASP 6.6.1, with our own scripts for the search, the relaxations and the size correction", "known_error": "As it's run here, against 9 measured levels of interstitials (all in Si or Ge), this method was 0.13 eV off on average, or 12% of the gap (28% at worst), where guessing mid-gap is 26% off. Any that it didn't find in the gap (2) count as at its edge. That missed our pass mark, since it lacked over a fifth of the levels. It gave no value for 1 more. For impurities of all sorts it missed our pass mark in Ge, since it lacked over a fifth of the levels and it often mistook the change from one guest to another: 30 levels were 24% of the gap off on average, and mostly too high. The tests of the method as it's run here weren't blind: the calculation, and our rules for which values count, were refined after results on those cases had been seen, though nothing was fitted to them."}, "values": {"host_band_gap_eV": 0.47, "stable_charges": [0, -2], "further_charges_may_be_stable": true, "transition_levels": [{"charges": "0/-2", "above_valence_band_eV": 0.1, "below_conduction_band_eV": 0.37}]}}, "DD-RSH-CAM": {"method": {"name": "DD-RSH-CAM supercell at one k-point, with the atoms relaxed from where r²SCAN+rVV10 left them after a search in PBEsol, and corrected for its size, with r²SCAN+rVV10's changes of energy in a larger supercell of 95 atoms at four k-points", "program": "Our DFT code, after the semilocal runs in VASP 6.6.1, with our own scripts for the search, the relaxations and the size correction", "known_error": "As it's run here, against 9 measured levels of interstitials (all in Si or Ge), this method was 0.23 eV off on average, or 20% of the gap (54% at worst), and mostly too high, where guessing mid-gap is 26% off. Any that it didn't find in the gap (2) count as at its edge. That missed our pass mark, since it lacked over a fifth of the levels. It gave no value for 1 more. For impurities of all sorts it missed our pass mark in Ge, since it lacked over a fifth of the levels and it often mistook the change from one guest to another: 30 levels were 23% of the gap off on average, and mostly too high. The tests of the method as it's run here weren't blind: the calculation, and our rules for which values count, were refined after results on those cases had been seen, though nothing was fitted to them."}, "values": {"host_band_gap_eV": 0.28, "stable_charges": [0, -2], "further_charges_may_be_stable": true, "transition_levels": [{"charges": "0/-2", "above_valence_band_eV": 0.01, "below_conduction_band_eV": 0.27}]}}}, "formation_energy_from_the_elements_in_mid_gap": {"about": "The guest comes from its element at 0 K, and any atom that it replaces returns to its own, so no compound limits their chemical potentials. The Fermi level is in the middle of HSE06's gap, and each method has its own lowest charge there. The elements have r²SCAN's structures and magnetic orders in each method, but for weak moments and moves worth under 0.05 eV, and any change that r²SCAN found in a larger supercell is added in each. Unless it's noted otherwise, the r²SCAN and rev-vdW-DF2 values are VASP's, shifted by our DFT code's difference from it on single points in r²SCAN. The HSE06 value comes from the same code and supercells as its levels, with no dispersion forces. The rev-vdW-DF2 value comes from single points in VASP on r²SCAN's structures and spins, at each charge within 0.5 eV of the lowest in r²SCAN. HSE06's and rev-vdW-DF2's formation energies haven't been checked against measurements.", "r²SCAN+rVV10": {"program": "VASP, shifted towards our DFT code", "charge": -2, "energy_eV": -1.04}, "HSE06": {"program": "our DFT code", "charge": -2, "energy_eV": -0.74, "by_charge_with_fermi_level_at_valence_band_top_eV": {"0": -0.48, "−2": -0.27}}, "rev-vdW-DF2": {"program": "VASP, shifted towards our DFT code", "charge": -2, "energy_eV": -1.11}, "agreement": {"on_the_sign": "they agree", "spread_eV": 0.37, "spread_as_percent_of_the_mean_size": 38}}, "explaining_quantities": {"about": "These are for the first supercell, and the charges that came out stable, except those whose energy is only an estimate. Each functional relaxes from the last one's structure, and stops once it's predicted to gain under 8 meV more (16 in r²SCAN, after its first step), so distances may be a few hundredths of an Å off its own minimum, or still the last one's. One k-point can split bonds that should be equal, by as much as 6% for a soft centre in a narrow gap, and so a splitting of that size doesn't show a real distortion. A guest's move off its site may be false too. Orbitals are Kohn–Sham ones at the supercell's one k-point, which misses the band edges, and count from that functional's own valence-band top with no correction for the cell's charge, so they aren't transition levels. The nearest atoms needn't all be bonded.", "host_band_edges_on_r²SCAN+rVV10's_structure_with_the_mean_potentials_aligned": {"r²SCAN+rVV10": {"valence_band_top_eV": 0.0, "conduction_band_bottom_eV": 0.26}, "HSE06": {"valence_band_top_eV": -0.16, "conduction_band_bottom_eV": 0.27}}, "host_static_permittivity_in_r²SCAN_principal_values": [32.1, 232.4, 232.4], "r²SCAN+rVV10": {"moments_and_shares": "within VASP's atomic spheres", "by_charge": {"0": {"nearest_atoms_Å": {"Te": [1.96, 3.08, 3.52], "Sb": [2.03]}, "largest_move_of_a_host_atom_Å": 0.67, "the_cell's_moment_μB": 0, "highest_filled_orbital": {"eV": -0.29, "percent_on_the_guest": 1}, "lowest_empty_orbital": {"eV": 0.38, "percent_on_the_guest": 1}}, "-2": {"nearest_atoms_Å": {"Sb": [2.14, 2.15, 2.18], "Te": [2.98]}, "largest_move_of_a_host_atom_Å": 0.53, "the_cell's_moment_μB": 0, "highest_filled_orbital": {"eV": -0.24, "percent_on_the_guest": 0}, "lowest_empty_orbital": {"eV": 0.39, "percent_on_the_guest": 1}}}}, "HSE06": {"moments_and_shares": "Hirshfeld's and Voronoi's, in our DFT code", "by_charge": {"0": {"nearest_atoms_Å": {"Te": [1.94, 3.12], "Sb": [2.02, 3.55]}, "largest_move_of_a_host_atom_Å": 0.66, "the_cell's_moment_μB": 0, "highest_filled_orbital": {"eV": -0.27, "percent_on_the_guest": 1}, "lowest_empty_orbital": {"eV": 0.66, "percent_on_the_guest": 1}}, "-2": {"nearest_atoms_Å": {"Sb": [2.13, 2.14, 2.17], "Te": [2.97]}, "largest_move_of_a_host_atom_Å": 0.54, "the_cell's_moment_μB": 0, "highest_filled_orbital": {"eV": -0.25, "percent_on_the_guest": 0}, "lowest_empty_orbital": {"eV": 0.66, "percent_on_the_guest": 1}}}}, "DD-RSH-CAM": {"moments_and_shares": "Hirshfeld's and Voronoi's, in our DFT code", "by_charge": {"0": {"nearest_atoms_Å": {"Te": [1.93, 3.12], "Sb": [2.0, 3.53]}, "largest_move_of_a_host_atom_Å": 0.64, "the_cell's_moment_μB": 0, "highest_filled_orbital": {"eV": -0.29, "percent_on_the_guest": 1}, "lowest_empty_orbital": {"eV": 0.48, "percent_on_the_guest": 1}}, "-2": {"nearest_atoms_Å": {"Sb": [2.11, 2.12, 2.15], "Te": [2.99]}, "largest_move_of_a_host_atom_Å": 0.54, "the_cell's_moment_μB": 0, "highest_filled_orbital": {"eV": -0.26, "percent_on_the_guest": 0}, "lowest_empty_orbital": {"eV": 0.47, "percent_on_the_guest": 1}}}}}, "structure": {"host": {"relaxed_in": "r²SCAN+rVV10", "relaxed_by": "our DFT code", "cell": {"a": 4.286, "c": 30.922}, "sites": [["Sb", "6c", 0, 0, 0.3973], ["Te", "3a", 0, 0, 0], ["Te", "6c", 0, 0, 0.2145]], "starting_structure": "a measured one from the Crystallography Open Database"}, "defect_in_r²SCAN+rVV10": {"supercell_vectors_Å": [[10.716, -3.712, 0.0], [-4.286, 2.475, -10.307], [0.0, 14.849, 0.0]], "the_16_nearest_atoms_from_the_guest_by_charge_Å": {"0": [["Te", -1.8, 0.55, -0.53], ["Sb", 0.94, -0.97, 1.52], ["Te", 3.07, 0.25, -0.09], ["Te", 0.75, 1.57, -3.07], ["Sb", -1.45, 2.86, 1.47], ["Te", 0.84, -3.48, -0.15], ["Te", 0.77, 1.52, 3.51], ["Sb", -3.55, -0.91, 1.46], ["Te", -1.39, -2.14, -3.08], ["Te", 0.79, 4.01, -0.14], ["Sb", 2.9, 2.78, 1.59], ["Te", -1.35, -2.15, 3.53], ["Te", 2.91, -2.15, -3.07], ["Te", -3.47, -3.42, -0.14], ["Sb", 0.78, -0.91, -4.79], ["Te", -3.61, 1.59, -3.1]], "-2": [["Sb", -1.81, -1.02, -0.53], ["Sb", 0.02, 2.1, -0.48], ["Sb", 1.85, -1.05, -0.49], ["Te", 0.0, -2.82, 0.96], ["Te", 2.39, 1.42, 1.11], ["Te", -2.41, 1.45, 1.05], ["Te", 0.0, -0.08, -3.06], ["Te", -0.01, -0.03, 3.79], ["Te", 4.27, -2.48, 0.87], ["Te", -0.01, 4.95, 0.83], ["Te", -4.3, -2.48, 0.86], ["Te", 4.22, -0.01, -2.83], ["Te", 2.1, 3.62, -2.88], ["Te", -2.13, 3.64, -2.85], ["Te", -4.26, -0.02, -2.8], ["Te", -2.1, -3.7, -2.82]]}}}, "notes": {"on all the methods": ["Charges from 0 to −2 were calculated, in a supercell of 50 atoms whose images lie 11.3 Å apart. There, at one mean-value k-point, away from Γ, VASP relaxed 57 defect structures with PBEsol, and then, with r²SCAN+rVV10, the best at each charge that the defect held. A relaxation stops, often at its first step in the second functional, once it is predicted to gain under 4 meV more in the first or 8 meV in the second (16 after its first step), and that gain is counted. One that runs out of steps may have up to 50 meV left. The size correction (after Kumagai and Oba) uses a static permittivity of 32 to over 200 by axis. Across a direct gap of only 0.29 eV that permittivity may be too large, and so the correction too small. It may also be unconverged. Of the structures in PBEsol, 36 began from random places, at charges of 0, −1 and −2, and 16 of these came to no usable end. Where PBEsol left other forms near the best there, the lowest few were relaxed in r²SCAN+rVV10 too. Last, six in PBEsol began from the best structure of a nearby charge. That stage, with its finds carried to nearby charges, lowered the first supercell's own state by 0.37 eV at 0. Since the first supercell's size can decide between close structures, three more of them, at a charge of 0, were relaxed in r²SCAN+rVV10 in a larger one too. No clearly lower state came of that.", "Only its likeliest places and some random ones were calculated, so a lower one may have been missed.", "A guest that takes a host atom's site, and leaves that atom between the others, can count as this defect too, but the search often misses such forms. The values aren't compared with those of the two as separate defects, which may cost less.", "Only the nearest neighbours are listed, so longer bonds may be left out.", "Every value leaves out spin–orbit coupling, which in r²SCAN+rVV10 narrows the host's gap by 0.16 eV (59%).", "The host was relaxed with its symmetry kept. On a coarser k-mesh that both codes took, VASP's gap with the supercell's PAW files differs from our DFT code's in HSE06 by −0.080 eV (−18.4%), and in DD-RSH-CAM by −0.078 eV (−27.9%). The conduction-band bottom is set by our DFT code's gap, so depths below it from VASP's cells would change by as much against VASP's own.", "DD-RSH-CAM's share of exact exchange comes from the electronic permittivity in r²SCAN, and wasn't made self-consistent. Fitted to the screening in the random-phase approximation on r²SCAN's bands, its inverse range is 1.18 Å⁻¹.", "Spin–orbit coupling closes the host's gap in r²SCAN, or nearly does, and may invert its bands, so that gap's change may understate how far the edges move.", "The search can still miss a lower structure. In 91 settled defects of a random sample, twelve further random starting structures at each charge that they held lowered the least energy at some Fermi level by over 0.1 eV in 11, in r²SCAN's first supercell. The median of those falls was 0.4 eV (17% of the gap), and the largest 1.9 eV. Counting unstable charges too, 27 of 424 states fell by over 0.1 eV. This record's values include no such further random structures.", "At a charge of 0, the stage with random starts replaced the search's earlier state, for a gain of under 0.5 eV. That earlier state may not have gone on to any larger supercell or hybrid, where it could be the lower. ", "To scale any error here, 0.1 eV is 23% of this crystal's gap in HSE06. The tests and other runs of ours that the methods' notes cite mostly used earlier builds of the programs."], "on r²SCAN+rVV10": ["Aligned by the mean electrostatic potential, HSE06's valence-band top lies 0.16 eV below r²SCAN+rVV10's, and its conduction-band bottom 0.02 eV above r²SCAN+rVV10's, whose gap is 0.26 eV with the supercell's settings. Unless it is said below, a deep level stays put while those edges move, so its depth changes by that edge's shift.", "With r²SCAN+rVV10, VASP also relaxed the states that are stable or nearly so in a larger supercell, of 95 atoms whose images lie 14.9 Å apart, and corrected them likewise. That changed their energies by +0.12 eV at 0, +0.08 eV at −1 and +0.04 eV at −2. In that cell they and the perfect crystal were last relaxed with four k-points in place of one, which by itself changed their energies by up to 0.05 eV. The results include those changes, while the structures are the first cell's. Any other charge takes the change of the nearest one that was repeated. Counting from the valence-band top, the first cell alone gave (0/−2) at 0.08 eV.", "The level (0/−2) takes more than one electron at once, but there the charge −1 lies 0.04 eV higher by a hydrogen-like estimate, so near that a negative U isn't shown.", "At a charge of −2, it has 3 Sb at 2.14 to 2.18 Å. At a charge of 0, it has 1 Te at 1.96 Å and 1 Sb at 2.03 Å, and two Te have formed a bond of 3.31 Å.", "From its element at 0 K, whatever else that would form, it costs 2.20 eV less.", "No run was made at a positive charge, since the search stops where PBEsol shows no level of the defect's own for more holes, so such a state isn't ruled out.", "O₂ is taken as no richer than at 1000 K and 1 bar, and all else is at 0 K.", "The chemical potentials rest on energies at 0 K in r²SCAN+rVV10, by our DFT code, of the elements, the host and any competing phases, each relaxed within its symmetry and searched for lower magnetic states in small cells. Those phases were picked from lists of known and predicted crystals by earlier calculations and learned potentials' estimates, so one may have been missed. Unmeasured cells that seem to be only the host with a little of the guest weren't counted."], "on HSE06": ["Our DFT code then relaxed the perfect cell and three of the defect's structures in HSE06, on the same lattice but without dispersion forces. The perfect cell's atoms moved by up to 0.03 Å, which gained 0.04 eV, and the defect's structures were given the same moves beforehand. The valence-band top and the gap of 0.47 eV are HSE06's by our DFT code for the crystal's own cell, whose atoms were relaxed likewise, but on a k-mesh and with its symmetry kept. That widened the gap by 0.04 eV.", "At each structure's end our DFT code searched for a lower electronic state, with the net spin free. The atoms were held in that search, so it can miss a state that is lower only once they have moved. For the states that count it found none more than 0.03 eV lower.", "With r²SCAN+rVV10, VASP also relaxed the states that are stable or nearly so in a larger supercell, of 95 atoms whose images lie 14.9 Å apart, and corrected them likewise. That changed their energies by +0.12 eV at 0, +0.08 eV at −1 and +0.04 eV at −2. In that cell they and the perfect crystal were last relaxed with four k-points in place of one, which by itself changed their energies by up to 0.05 eV. HSE06 wasn't run in that cell, and its energies at those charges are given the same changes. Any other charge takes the change of the nearest one that was repeated.", "As the Fermi level rises through the gap, the defect's charge goes from 0 to −2. (0/−2) lies 0.10 eV above the valence-band top and 0.37 eV below the conduction-band bottom. It takes more than one electron at once, but there the charge −1 lies 0.10 eV higher by a hydrogen-like estimate, so near that a negative U isn't shown. No positive state was found to be stable in the gap.", "Counting from the valence-band top, the study from r²SCAN+rVV10's energies, in HSE06's gap of 0.43 eV on r²SCAN's structure, has (0/−2) at 0.04 eV.", "At a charge of −2, it has 3 Sb at 2.13 to 2.17 Å. At a charge of 0, it has 1 Te at 1.94 Å and 1 Sb at 2.02 Å.", "The defect's own relaxation in HSE06 gained 0.03 eV at 0, 0.05 eV at −1 and 0.03 eV at −2.", "No run was made at a positive charge, since the search stops where PBEsol shows no level of the defect's own for more holes, so such a state isn't ruled out."], "on DD-RSH-CAM": ["Our DFT code then relaxed the perfect cell and three of the defect's structures in DD-RSH-CAM, on the same lattice but without dispersion forces. The perfect cell's atoms moved by up to 0.01 Å, which gained 0.00 eV, and the defect's structures were given the same moves beforehand. The valence-band top and the gap of 0.28 eV are DD-RSH-CAM's by our DFT code for the crystal's own cell, whose atoms were relaxed likewise, but on a k-mesh and with its symmetry kept. That hardly changed the gap. DD-RSH-CAM's share of exact exchange falls from 100% at short range to 3% at long range, which is the inverse of the crystal's electronic permittivity, and is half way between at 0.4 Å.", "At each structure's end our DFT code searched for a lower electronic state, with the net spin free. The atoms were held in that search, so it can miss a state that is lower only once they have moved. For the states that count it found none more than 0.03 eV lower.", "With r²SCAN+rVV10, VASP also relaxed the states that are stable or nearly so in a larger supercell, of 95 atoms whose images lie 14.9 Å apart, and corrected them likewise. That changed their energies by +0.12 eV at 0, +0.08 eV at −1 and +0.04 eV at −2. In that cell they and the perfect crystal were last relaxed with four k-points in place of one, which by itself changed their energies by up to 0.05 eV. DD-RSH-CAM wasn't run in that cell, and its energies at those charges are given the same changes. Any other charge takes the change of the nearest one that was repeated.", "As the Fermi level rises through the gap, the defect's charge goes from 0 to −2. (0/−2) lies 0.01 eV above the valence-band top and 0.27 eV below the conduction-band bottom. It takes more than one electron at once, but there the charge −1 lies 0.01 eV higher by a hydrogen-like estimate, so near that a negative U isn't shown. No positive state was found to be stable in the gap.", "Counting from the valence-band top, the study from r²SCAN+rVV10's energies, in HSE06's gap of 0.4 eV, has (0/−2) at 0.04 eV. That puts (0/−2) 0.39 eV below HSE06's conduction-band bottom.", "At a charge of −2, it has 3 Sb at 2.11 to 2.15 Å. At a charge of 0, it has 1 Te at 1.93 Å and 1 Sb at 2.00 Å.", "The defect's own relaxation in DD-RSH-CAM gained 0.03 eV at 0, 0.02 eV at −1 and 0.03 eV at −2.", "No run was made at a positive charge, since the search stops where PBEsol shows no level of the defect's own for more holes, so such a state isn't ruled out. That near the conduction-band bottom, and at so high a charge, (0/−2) may not lie in the gap at all, given the error of the correction for the cell's size."]}, "run_times": ["HSE06 single point, with a search for lower states, in our DFT code (50 atoms): 1,602 s on 8 vCPUs (Intel Xeon).", "HSE06 relaxation, with a search for lower states, in our DFT code, 4 runs (50 to 51 atoms): 738 to 2,912 s each on 8 vCPUs (AMD EPYC, Intel Xeon).", "HSE06 band edges of the host in our DFT code, 2 runs (5 atoms): 18 to 57 s each on 16 vCPUs (AMD EPYC, Intel Xeon).", "HSE06 relaxation of the host's own cell in our DFT code (5 atoms): 22 s on 8 vCPUs (Intel Xeon).", "DD-RSH-CAM single point, with a search for lower states, in our DFT code (50 atoms): 1,150 s on 8 vCPUs (Intel Xeon).", "DD-RSH-CAM relaxation, with a search for lower states, in our DFT code, 4 runs (50 to 51 atoms): 1,431 to 1,779 s each on 8 vCPUs (AMD EPYC, Intel Xeon).", "DD-RSH-CAM band edges of the host in our DFT code, 2 runs (5 atoms): 19 to 20 s each on 16 vCPUs (AMD EPYC, Intel Xeon).", "DD-RSH-CAM relaxation of the host's own cell in our DFT code (5 atoms): 43 s on 8 vCPUs (Intel Xeon).", "HSE06 single point of a reference in our DFT code (2 atoms): 10 s on 8 vCPUs (AMD EPYC).", "r²SCAN+rVV10 single point, with a search for lower states, in our DFT code, 3 runs (50 to 51 atoms): 142 to 257 s each on 8 vCPUs (Intel Xeon).", "r²SCAN+rVV10 single point of a reference in our DFT code (2 atoms): 19 s on 8 vCPUs (AMD EPYC)."]}